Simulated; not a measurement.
{"formula": "RhIr2Zn3Ga3", "space_group": "P-62m", "property": "orbital make-up of the electronic states", "method": {"name": "r²SCAN, with Löwdin's projections of the states", "program": "our DFT code", "known_error": "In our tests on 61 crystals, our DFT code and VASP agreed within 0.05 eV on a centre and 1 point on a share nine times in ten, but another choice of orbitals often changes a share by 10 to 60% of itself, and typically moves a centre by 0.1 eV, or by 0.3 for an early metal's d and 0.7 for a metal's p."}, "notes": ["Our DFT code projects the states on free atoms' orbitals, made orthogonal by Löwdin's method, and our own script averages over energy, so counts and shares are approximate.", "A shell's centre is the mean energy of the middle 80% of its filled states, over all its element's atoms, and its marks are the means around their 10% and 90% points. Its count includes its share of the bonds, so a formally empty shell has one too.", "In our tests against measurement (in arXiv:1505.05245 and arXiv:2007.11150), r²SCAN put the d states of Zn and Cd 1.6 to 3.2 eV too high.", "Energies are from the Fermi level, and states are counted down to −12 eV, or −17 for Zn 3d, Ga 4s and Ga 4p. A shell may have gaps between its marks, so its centre is a mean and needn't be a level. Weight in a distant band can pull a mark far out, and the centre too.", "Densities of states are of both spins, and are converged to about 5%, except beside narrow peaks and in dips. Those at the Fermi level are averaged over about 0.1 eV, so beside a steep edge they take in its tail.", "The rest of the states lies in shells that aren't named, such as most elements' outer s, or in no orbital, as between the atoms. Most metals' empty p shells aren't projected on, so their neighbours' counts and shares take in part of that weight.", "These states are calculated without spin–orbit coupling, which would split Ir 5d."], "structure": {"cell": {"a": 7.108, "c": 2.975}, "sites": [["Rh", "1a", 0, 0, 0], ["Ir", "2d", "1/3", "2/3", 0.5], ["Zn", "3f", 0.3841, 0, 0], ["Ga", "3g", 0.7127, 0, 0.5]], "relaxed_in": "r²SCAN", "starting_structure": "a calculated one from the Alexandria database"}, "values": {"filled_shells": {"Rh 4d": {"electrons_per_atom": 8.5, "centre_eV": -2.92, "lower_mark_eV": -5.2, "upper_mark_eV": -1.5}, "Ir 5d": {"electrons_per_atom": 8.3, "centre_eV": -2.73, "lower_mark_eV": -5.4, "upper_mark_eV": -1.0}, "Zn 3d": {"electrons_per_atom": 9.9, "centre_eV": -7.46, "lower_mark_eV": -7.8, "upper_mark_eV": -6.8}, "Ga 4s": {"electrons_per_atom": 1.3, "centre_eV": -7.09, "lower_mark_eV": -9.9, "upper_mark_eV": -2.2}, "Ga 4p": {"electrons_per_atom": 2.4, "centre_eV": -4.35, "lower_mark_eV": -8.3, "upper_mark_eV": -0.9}}, "states_at_the_fermi_level_per_eV_per_atom": 0.38, "mean_states_per_eV_per_atom_in_ranges_from_the_fermi_level": {"−1.5 to 0 eV": 0.49, "−0.3 to 0 eV": 0.39, "0 to 0.3 eV": 0.35, "0 to 1.5 eV": 0.31}, "shares_at_the_fermi_level_percent": {"Ga 4p": 33, "Ir 5d": 26, "Rh 4d": 12, "Ga 4s": 7, "Zn 3d": 1, "the rest": 21}, "states_at_the_fermi_level_per_eV_per_atom_of_its_element": {"Rh 4d": 0.39, "Ir 5d": 0.45, "Zn 3d": 0.016, "Ga 4s": 0.074, "Ga 4p": 0.38}}, "ground_state": {"method": "r²SCAN", "program": "our DFT code", "energy_above_hull_meV_per_atom": 109, "magnetic_order": "none"}, "notes_on_the_results": {"notes": ["Within 1.5 eV of the Fermi level the density of states, per eV and atom and averaged over about 0.1 eV, is highest (0.89) at −1.30 eV. It stays above half of that from −1.68 to −1.02 eV, which reaches beyond those 1.5 eV. Within 1.5 eV of the Fermi level it is lowest (0.18) at the upper end of that range."]}, "run_times": {"this_property": ["Our DFT code, r²SCAN single point with density of states (9 atoms, 432 k-points, 2,662-point k-mesh for the density of states): 34 s on 16 vCPUs (Intel Xeon)."]}}